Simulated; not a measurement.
{"title": "The residual resistivity of Mo3Si (A15) with Mo on sites of Si, 12.0 for each 100 of all its sites, which is 48% of its Si sites", "composition, at.%": {"Si": 13.0, "Mo": 87.0}, "the perfect crystal": "Mo3Si (A15), Pm-3n (223)", "series": ["The residual resistivity of Mo3Si (A15) with Mo on sites of Si", "The residual resistivity of Mo3Si (A15) with defects, about 12 for each 100 of all the crystal's sites", "The residual resistivity of silicides with the other element on sites of Si, about 12 for each 100 of all the crystal's sites"], "method": "The Kubo–Greenwood formula, summed by our own script on the levels and velocities of plane-wave PAW DFT in VASP 6.6.1, in r²SCAN, PBEsol and LDA, all on structures that PBEsol relaxed at 400 eV on 2×2×2 k-points. Each method has one self-consistent run on each cell, on 8 other inequivalent k-points, at 400 eV, with a Gaussian smearing of 0.1 eV and the PBE PAW datasets Si and Mo. The runs have no spin, and no moments were tried. A periodic cell conducts perfectly by itself, so each one's conductivity, as a mean over directions, was summed with an added scattering rate η of 0.1 to 0.5 eV (a Lorentzian's half width), and fitted to 1/(ρ + aη) + cη. The result is the cells' mean ρ, and the extrapolation is our own. The atoms are at rest, so it leaves out phonons, as well as grain boundaries, surfaces, spin–orbit coupling and localisation beyond the cell.", "structures found by": "Three supercells of different shapes each had 48 Si and 144 Mo sites. In each, 23 random Si atoms were replaced by Mo. Each cell was shaken and relaxed on the learned potential PET-MAD, and PBEsol then relaxed its atoms and its cell. The disorder is frozen in, and wasn't annealed. We didn't calculate whether the crystal would hold so much, or would hold it in this form, so a real film may instead have other defects, clusters or a second phase.", "our tests": "We compared about 680 of our results with about 3 defects for each 100 sites, in PBEsol, with the dilute limit by another method and program, which they needn't match exactly. In hosts with ample carriers, about 530 defects with no spin gave a median of 0.99 times that limit, with four fifths between 0.78 and 1.22 times, and all between 0.3 and 2.5. Another 70 weak scatterers, whose limit is under 5 µΩ·cm, gave 0.8 to 2.3 times, and 34 that were run with spin 0.2 to 1.9. In semimetals and other hosts with few carriers, 46 gave 0.1 to 3.3 times. That leaves out the cases that we call unresolved and ten whose guests lay in another place, and no larger amount was compared. The functionals share these errors, so their spread is no bound on them.", "lab check": "This method narrowly passed its lab check on crystals. r²SCAN (or PBEsol, for three with moments) was off by a factor of 1.32 on average, where our limit for passing is 1.35, against the measured residual resistivities of 21 crystals with 2 to 26% of vacancies or solutes. It gave 0.6 to 1.3 times the measured value, but 3.5 times for one nitride whose perfect crystal is unstable. It put in the right order all ten pairs that differ only in amount, and whose measured values differ by over 20%. None had interstitials or exchanged atoms, and none was of NiAl, TiN, Ru, Mo, Rh or Ir.", "results": {"r²SCAN": {"the residual resistivity, in µΩ·cm": 71.2, "the same from each cell alone, µΩ·cm": [70.8, 75.8, 66.9], "the same from η of 0.2 to 0.6 eV, µΩ·cm": 72.1, "the same for the perfect crystal, which should give zero, µΩ·cm": 2.9, "states at the Fermi level, per eV and atom": 0.6, "the perfect crystal's states there": 0.41}, "PBEsol": {"the residual resistivity, in µΩ·cm": 71.3, "the same from each cell alone, µΩ·cm": [71.4, 74.6, 67.9], "the same from η of 0.2 to 0.6 eV, µΩ·cm": 72.1, "the same for the perfect crystal, which should give zero, µΩ·cm": 3.2, "states at the Fermi level, per eV and atom": 0.64, "the perfect crystal's states there": 0.43}, "LDA": {"the residual resistivity, in µΩ·cm": 70.9, "the same from each cell alone, µΩ·cm": [71.0, 73.9, 67.7], "the same from η of 0.2 to 0.6 eV, µΩ·cm": 71.6, "the same for the perfect crystal, which should give zero, µΩ·cm": 3.2, "states at the Fermi level, per eV and atom": 0.64, "the perfect crystal's states there": 0.43}}, "the methods' range, as % of their mean": 1, "the resistivity over the number of defects for each 100 of all the sites, µΩ·cm": {"r²SCAN": 5.9, "PBEsol": 6.0, "LDA": 5.9}, "the relaxed cells, in PBEsol": {"density, g/cm³": 9.75, "the perfect crystal's density, g/cm³": 9.2, "swelling over the perfect crystal with as many sites, % by volume (unsure by 0.5 points or more)": 4.1, "the largest principal strain of any cell against the perfect crystal, at equal volumes, % (unsure by up to 2 points)": 0.1, "rms move of the atoms from their sites, Å": 0.04, "shortest and typical distance from an atom of the first element to the nearest of the second, Å": {"Si–Si": [4.2, 4.23], "Si–Mo": [2.7, 2.71], "Mo–Mo": [2.42, 2.45]}}, "the first cell": {"vectors, Å": [[0.009, -9.83, -9.833], [-0.001, -9.834, 9.837], [-14.731, 0.006, 0.007]], "atoms, Å": [["Si", -9.81, -14.75, -0.02], ["Si", -7.34, -7.37, -2.45], ["Si", -9.78, -9.85, -4.92], ["Si", -7.38, -7.36, 2.45], ["Si", -7.37, -7.36, 7.36], ["Si", -9.82, -9.81, 4.93], ["Si", -7.35, -2.46, -2.44], ["Si", -7.37, -2.47, 2.46], ["Si", -7.36, -12.28, -2.48], ["Si", -9.82, -4.91, 4.92], ["Si", -2.44, -12.29, 2.48], ["Si", -2.47, -7.36, -2.45], ["Si", -4.91, -9.82, -4.9], ["Si", -4.91, -9.8, -0.02], ["Si", -2.47, -2.48, -2.45], ["Si", -4.89, -4.93, -4.88], ["Si", -2.45, -2.46, 2.45], ["Si", -4.91, -4.92, -0.02], ["Si", -2.44, -7.37, -7.34], ["Si", -12.27, -7.36, 2.47], ["Si", -0.02, -9.81, 0.02], ["Si", -14.72, -9.81, 4.92], ["Si", -12.28, -2.48, 2.47], ["Si", -0.02, -4.92, 0.01], ["Si", -14.72, -4.92, 4.9], ["Mo", -7.35, -12.27, 2.46], ["Mo", -9.82, -12.31, 1.25], ["Mo", -9.82, -12.24, 3.7], ["Mo", -7.33, -11.05, -0.03], ["Mo", -7.38, -13.5, -0.03], ["Mo", -6.14, -14.75, 2.5], ["Mo", -8.57, -14.75, 2.42], ["Mo", -9.75, -7.41, -3.68], ["Mo", -9.78, -7.37, -1.23], ["Mo", -7.31, -6.14, -4.89], ["Mo", -7.33, -8.61, -4.87], ["Mo", -6.13, -9.82, -2.45], ["Mo", -8.58, -9.84, -2.48], ["Mo", -9.82, -9.85, 0.0], ["Mo", -9.82, -7.35, 1.23], ["Mo", -9.84, -7.35, 3.68], ["Mo", -7.34, -6.16, 0.01], ["Mo", -7.35, -8.59, 0.0], ["Mo", -6.14, -9.77, 2.42], ["Mo", -8.59, -9.78, 2.48], ["Mo", -9.79, -7.36, 6.13], ["Mo", -9.77, -17.17, -1.23], ["Mo", -7.4, -6.14, 4.9], ["Mo", -7.39, -8.58, 4.9], ["Mo", -6.14, -9.84, 7.38], ["Mo", -8.57, -9.82, 7.35], ["Mo", -9.8, -14.74, 4.91], ["Mo", -9.77, -12.24, 6.15], ["Mo", -9.78, -2.46, -1.23], ["Mo", -7.37, -11.06, 4.94], ["Mo", -7.3, -13.52, 4.95], ["Mo", -6.15, -4.93, -2.44], ["Mo", -8.58, -4.92, -2.44], ["Mo", -9.82, -4.91, 0.01], ["Mo", -9.82, -2.49, 1.24], ["Mo", -9.82, -12.31, -6.15], ["Mo", -7.37, -1.25, 0.02], ["Mo", -7.32, -3.68, 0.02], ["Mo", -6.15, -4.93, 2.42], ["Mo", -8.58, -4.92, 2.49], ["Mo", -9.77, -12.3, -3.7], ["Mo", -9.77, -12.32, -1.23], ["Mo", -7.35, -11.06, -4.92], ["Mo", -7.38, -13.51, -4.94], ["Mo", -6.13, -14.73, -2.48], ["Mo", -8.57, -14.73, -2.49], ["Mo", -7.34, -7.38, -7.38], ["Mo", -9.81, -19.65, 0.0], ["Mo", -9.81, -17.19, 1.25], ["Mo", -9.79, -7.43, -6.14], ["Mo", -7.38, -15.98, -0.03], ["Mo", -7.34, -18.44, -0.02], ["Mo", -6.14, -9.87, -7.34], ["Mo", -8.57, -9.88, -7.35], ["Mo", -4.92, -14.73, 0.02], ["Mo", -4.86, -12.25, 1.24], ["Mo", -4.88, -12.32, 3.69], ["Mo", -2.47, -11.04, 0.03], ["Mo", -2.46, -13.51, 0.04], ["Mo", -1.23, -14.73, 2.49], ["Mo", -3.68, -14.75, 2.53], ["Mo", -4.91, -7.37, -3.68], ["Mo", -4.91, -7.36, -1.22], ["Mo", -2.49, -6.16, -4.88], ["Mo", -2.48, -8.6, -4.88], ["Mo", -1.23, -9.79, -2.43], ["Mo", -3.69, -9.78, -2.45], ["Mo", -2.46, -7.38, 2.45], ["Mo", -4.92, -7.36, 1.23], ["Mo", -4.95, -7.36, 3.69], ["Mo", -2.47, -6.14, -0.02], ["Mo", -2.47, -8.61, -0.03], ["Mo", -1.22, -9.84, 2.46], ["Mo", -3.69, -9.85, 2.43], ["Mo", -2.47, -17.22, -2.42], ["Mo", -4.91, -9.85, 4.91], ["Mo", -4.95, -7.38, 6.14], ["Mo", -4.96, -17.21, -1.23], ["Mo", -2.43, -6.15, 4.91], ["Mo", -2.43, -8.6, 4.91], ["Mo", -1.24, -9.88, 7.34], ["Mo", -3.68, -9.89, 7.39], ["Mo", -4.92, -12.33, 6.18], ["Mo", -4.91, -2.5, -1.24], ["Mo", -2.43, -11.07, 4.92], ["Mo", -2.5, -13.51, 4.95], ["Mo", -1.24, -4.92, -2.43], ["Mo", -3.68, -4.92, -2.45], ["Mo", -4.9, -2.5, 1.25], ["Mo", -4.91, -12.26, -6.16], ["Mo", -2.47, -1.25, 0.02], ["Mo", -2.46, -3.69, 0.01], ["Mo", -1.23, -4.91, 2.45], ["Mo", -3.68, -4.89, 2.41], ["Mo", -2.46, -12.28, -2.44], ["Mo", -4.9, -4.89, 4.9], ["Mo", -4.94, -12.25, -3.68], ["Mo", -4.95, -12.23, -1.23], ["Mo", -2.49, -11.07, -4.93], ["Mo", -2.42, -13.51, -4.97], ["Mo", -1.24, -14.76, -2.51], ["Mo", -3.68, -14.73, -2.46], ["Mo", -4.9, -9.85, -9.81], ["Mo", -4.87, -17.2, 1.24], ["Mo", -4.88, -7.39, -6.14], ["Mo", -2.46, -15.96, 0.05], ["Mo", -2.45, -18.43, 0.05], ["Mo", -1.23, -9.84, -7.36], ["Mo", -3.66, -9.83, -7.32], ["Mo", -12.29, -12.27, 2.47], ["Mo", -14.7, -14.73, -0.01], ["Mo", -0.05, -12.25, 1.23], ["Mo", -0.03, -12.24, 3.7], ["Mo", -12.31, -11.04, 0.01], ["Mo", -12.22, -13.5, -0.02], ["Mo", -11.04, -14.75, 2.43], ["Mo", -13.49, -14.73, 2.47], ["Mo", -12.27, -7.37, -2.43], ["Mo", -14.71, -9.85, -4.89], ["Mo", -0.04, -7.37, -3.68], ["Mo", -0.06, -7.36, -1.21], ["Mo", -12.27, -6.13, -4.9], ["Mo", -12.23, -8.6, -4.88], ["Mo", -11.03, -9.84, -2.48], ["Mo", -13.5, -9.82, -2.39], ["Mo", -14.72, -7.36, 1.22], ["Mo", -14.69, -7.36, 3.7], ["Mo", -12.3, -6.14, 0.05], ["Mo", -12.29, -8.6, 0.06], ["Mo", -11.04, -9.79, 2.49], ["Mo", -13.52, -9.77, 2.46], ["Mo", -12.27, -7.37, 7.37], ["Mo", -14.73, -7.38, 6.14], ["Mo", -14.72, -17.2, -1.21], ["Mo", -12.26, -6.12, 4.89], ["Mo", -12.27, -8.61, 4.89], ["Mo", -11.04, -9.82, 7.35], ["Mo", -13.51, -9.83, 7.35], ["Mo", -12.27, -2.45, -2.43], ["Mo", -0.01, -14.73, 4.94], ["Mo", -0.03, -12.26, 6.16], ["Mo", -0.05, -2.51, -1.22], ["Mo", -12.28, -11.05, 4.93], ["Mo", -12.27, -13.53, 4.94], ["Mo", -11.04, -4.92, -2.43], ["Mo", -13.49, -4.92, -2.38], ["Mo", -0.01, -2.5, 1.24], ["Mo", -14.72, -12.32, -6.14], ["Mo", -12.27, -1.23, 0.05], ["Mo", -12.31, -3.69, 0.05], ["Mo", -11.05, -4.92, 2.5], ["Mo", -13.51, -4.93, 2.46], ["Mo", -12.25, -12.29, -2.46], ["Mo", -14.72, -12.32, -3.67], ["Mo", 0.0, -12.24, -1.23], ["Mo", -12.23, -11.06, -4.93], ["Mo", -12.26, -13.53, -4.95], ["Mo", -11.02, -14.74, -2.49], ["Mo", -13.51, -14.74, -2.51], ["Mo", -12.29, -7.38, -7.36], ["Mo", 0.0, -9.85, 9.82], ["Mo", -0.03, -17.2, 1.24], ["Mo", -0.03, -7.39, -6.12], ["Mo", -12.23, -15.97, -0.01], ["Mo", -12.27, -18.43, 0.01], ["Mo", -11.04, -9.87, -7.34], ["Mo", -13.49, -9.88, -7.37]]}, "run_times": ["relaxations with the learned potential PET-MAD, and not DFT, 4 runs (192 atoms): 19 to 28 s each on 4 vCPUs (Intel Xeon).", "PBEsol relaxation, in VASP, 4 runs (192 atoms): 660 to 1,491 s each on 32 vCPUs (AMD EPYC).", "r²SCAN single point with optical matrix elements, in VASP, 6 runs (192 atoms): 1,639 to 3,394 s each on 32 vCPUs (AMD EPYC).", "PBEsol single point with optical matrix elements, in VASP, 6 runs (192 atoms): 1,193 to 3,174 s each on 32 vCPUs (AMD EPYC, Intel Xeon).", "LDA single point with optical matrix elements, in VASP, 6 runs (192 atoms): 816 to 3,348 s each on 32 vCPUs (AMD EPYC, Intel Xeon)."]}